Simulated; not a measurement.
{"formula": "NiRh2Pt5", "space_group": "Fmmm", "property": "orbital make-up of the electronic states", "method": {"name": "r²SCAN, with Löwdin's projections of the states", "program": "our DFT code", "known_error": "In our tests on 61 crystals, our DFT code and VASP agreed within 0.05 eV on a centre and 1 point on a share nine times in ten, but another choice of orbitals often changes a share by 10 to 60% of itself, and typically moves a centre by 0.1 eV, or by 0.3 for an early metal's d and 0.7 for a metal's p."}, "notes": ["Our DFT code projects the states on free atoms' orbitals, made orthogonal by Löwdin's method, and our own script averages over energy, so counts and shares are approximate.", "A shell's centre is the mean energy of the middle 80% of its filled states, over all its element's atoms, and its marks are the means around their 10% and 90% points. Its count includes its share of the bonds, so a formally empty shell has one too.", "Energies are from the Fermi level, and states are counted down to −12 eV. A shell may have gaps between its marks, so its centre is a mean and needn't be a level. Weight in a distant band can pull a mark far out, and the centre too.", "Densities of states are of both spins, and are converged to about 5%, except beside narrow peaks and in dips. Those at the Fermi level are averaged over about 0.1 eV, so beside a steep edge they take in its tail.", "The rest of the states lies in shells that aren't named, such as most elements' outer s, or in no orbital, as between the atoms. Most metals' empty p shells aren't projected on, so their neighbours' counts and shares take in part of that weight.", "These states are calculated without spin–orbit coupling, which would split Pt 5d.", "The remaining notes are on the crystal's structure and ground state.", "The magnetic orders were compared without spin–orbit coupling, which is strong on Rh, and can change which is lowest.", "r²SCAN can give a metal moments that are too large, or that the real one lacks, and can choose the wrong order."], "values": {"filled_shells": {"Ni 3d": {"electrons_per_atom": 8.7, "centre_eV": -2.14, "lower_mark_eV": -4.2, "upper_mark_eV": -0.6}, "Rh 4d": {"electrons_per_atom": 8.2, "centre_eV": -2.79, "lower_mark_eV": -5.7, "upper_mark_eV": -0.5}, "Pt 5d": {"electrons_per_atom": 8.9, "centre_eV": -3.64, "lower_mark_eV": -6.1, "upper_mark_eV": -0.9}}, "states_at_the_fermi_level_per_eV_per_atom": 1.05, "mean_states_per_eV_per_atom_in_ranges_from_the_fermi_level": {"−1.5 to 0 eV": 1.33, "−0.3 to 0 eV": 1.26, "0 to 0.3 eV": 0.93, "0 to 1.5 eV": 0.71}, "shares_at_the_fermi_level_percent": {"Pt 5d": 52, "Rh 4d": 30, "Ni 3d": 13, "the rest": 5}, "states_at_the_fermi_level_per_eV_per_atom_of_its_element": {"Ni 3d": 1.1, "Rh 4d": 1.25, "Pt 5d": 0.86}}, "structure": {"cell": {"a": 5.457, "b": 7.785, "c": 10.944}, "sites": [["Ni", "4a", 0, 0, 0], ["Rh", "8i", 0, 0, 0.2494], ["Pt", "4b", 0, 0, 0.5], ["Pt", "16j", 0.25, 0.25, 0.1248]], "relaxed_in": "r²SCAN", "starting_structure": "a calculated one from the Alexandria database"}, "ground_state": {"method": "r²SCAN", "program": "our DFT code", "energy_above_hull_meV_per_atom": 16, "magnetic_order": "ferromagnetic"}, "notes_on_the_results": {"notes": ["Within 1.5 eV of the Fermi level the density of states, per eV and atom and averaged over about 0.1 eV, is highest (1.46) at −1.10 eV. Within 1.5 eV of the Fermi level it is lowest (0.27) at +1.45 eV."]}, "run_times": {"this_property": ["Our DFT code, r²SCAN single point with density of states (8 atoms, 9×9×9 k-mesh, 16×16×16 k-mesh for the density of states, spin-polarised): 80 s on 16 vCPUs (AMD EPYC)."]}}